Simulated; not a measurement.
{"property": "formation energy and charge levels of a defect in a 2D semiconductor or insulator", "host": "monolayer h-BN (honeycomb)", "formula": "BN", "defect": "Pd on a site of B", "symbol": "Pd_B", "series": ["Atoms on a site of B, in monolayer h-BN, with what is put in changing", "Monolayers with Pd on the site of a cation, with the host changing"], "method": "Plane-wave PAW DFT in our DFT code, on a free-standing monolayer that repeats only in its plane, with no symmetry and no vibrations. r²SCAN+rVV10 made 61 rough relaxations in a cell of 50 sites at one k-point, from different sites, remade bonds, random moves and net spins, and from the lowest neutral shapes among 120 relaxations in a learned potential. The search had no starts from the learned potential PET-MAD. In 3,051 other cases its starts gave a neutral form over 0.1 eV (4% of a typical gap) below the other first starts' in 1.0%, and such a form of another defect in 2.4%. That test covered only neutral states. r²SCAN+rVV10 relaxed the lowest few at each charge in the main cell of 162 sites at Γ, and HSE06, which has no dispersion here, relaxed the lowest few of those, and each charge's shape at the next. r²SCAN+rVV10 also tried HSE06's lowest. rev-vdW-DF2 relaxed only r²SCAN+rVV10's lowest, or failing that HSE06's. Each of these three functionals has its own lattice, which is held. Forces were brought under 0.025 eV/Å. The charges from −2 to +2 were tried. The screened hybrid is a single point on HSE06's structure. It is r²SCAN with a share of exact exchange that follows the sheet's calculated screening, from 18% at short range to 100% at long range. Spin–orbit coupling is only in the values that name it, which are single points with any moment along the normal. Each listed charge's lowest state in the main cell was tested by our DFT code's search for lower electronic states. A charged cell is corrected to a lone defect by our own form of the dielectric-slab correction (after Komsa and others, Phys. Rev. X 4, 031044), with r²SCAN+rVV10's static polarisabilities and the far atoms' potentials. The large cell has 288 sites.", "lab_check_and_known_error": "This kind missed its lab check for levels, sites and ionisation energies, and passed it for the type of doping. The levels were measured by tunnelling in Mo and W dichalcogenides on substrates, while these sheets are free, and are themselves uncertain by 0.1 to 0.35 eV. With spin–orbit shifts added, HSE06's one-electron levels missed 21 measured depths by 0.30 eV on average (14% of the gap, against a mark of 10%), mostly by being shallower, and ordered 87% of clearly different pairs rightly. Its charge transition levels missed 12 by 0.29 eV (15%), the screened hybrid's by 0.27 (14%), and both ordered only 55% rightly. HSE06 had the measured type of doping in 24 of 26 cases, and the site, shape or spin in 10 of 14, some of them measured on thicker crystals, and two hosts' ionisation energies missed by 3% on average. Before doubtful measurements were set aside those were 25 of 29, 10 of 15 and, for three hosts, 6%. No formation energy was checked against a measurement. In r²SCAN+rVV10, and mostly in Mo and W dichalcogenides, a cell about twice as large moved formation energies and levels by 0.02 eV on average (under 1% of the mean energy or gap), though a shallow carrier's can move by 0.2. In that functional VASP repeated 49 formation energies to 0.02 eV on average (0.7% of their mean size), and 99 levels to under 0.01 eV (0.3% of the gap). In 59 cases from across this kind, a search with three times the starts found an HSE06 state that was over 0.1 eV lower (4% of a typical gap) at 10 of 195 charges, by up to 0.85 eV, though at none in a Mo or W dichalcogenide.", "definitions": "A defect counts as named while its guests stay near their sites and no other atom leaves its own by most of a bond. Other defects of the same atoms, such as swaps, weren't searched in full. Charge transition levels are thermodynamic, between the lowest shapes and spins found at each charge, and include the weakly screened energy of charging a sheet in vacuum. Of the band gaps, only the screened hybrid's and G₀W₀'s have that energy too, so a level just beyond another method's edge (a negative depth) can be inside a free sheet's gap. The screened hybrid's depths can be a few tenths of an eV too large, as its gap is mostly wider than G₀W₀'s and lacks spin–orbit coupling. A substrate or a dielectric would narrow the gap, and make donors and acceptors shallower. A carrier spreads over the cell if its mean weight on the outer half of the atoms is over 60% of that on all. A charge that is only such a carrier isn't counted, and a method that doesn't hold a charge has no value for its levels. A defect that is positive at mid-gap acts as a donor, and one that is negative as an acceptor, while a neutral one may still be a deep trap. There two charges are given where a level lies within 0.1 eV, and a neutral defect's spread carrier counts as given up. The screening length is 2π times the in-plane polarisability. One-electron levels are Kohn–Sham eigenvalues above that method's valence band, aligned by the far atoms with no charge correction. They're among the ten bands on either side of the last filled one, less those that spread over the cell. Without spin or spin–orbit coupling each holds two electrons. HSE06's solid reservoirs have r²SCAN+rVV10's cells, which are scaled to its own minimum unless they hold layers, chains or molecules. In a limit that is rich in one of the host's elements, the monolayer sets the other's, and no further compound is considered. A method in which the monolayer is unstable against its elements has no such limits. Heights count from the bent sheet, and nearest atoms are in Å from the defect's middle, with z along the normal. Moments are Hirshfeld's. A small v is a vacancy.", "notes": ["The bottom of this sheet's conduction band is a weakly bound state near the vacuum level, so depths from it are less sure.", "HSE06 suits metals poorly, so its formation energies that rest on metallic Pd are less sure, though the levels don't rest on that. In HSE06, r²SCAN+rVV10 and rev-vdW-DF2 that metal has a cohesion of about 3.0, 4.4 and 4.0 eV an atom.", "Pd_B(+1) bends or strains the whole cell, so its energy depends on the cell's size.", "Pd_B(-1) bends or strains the whole cell, so its energy depends on the cell's size.", "At the charge +2, r²SCAN+rVV10 didn't hold a further hole at the defect.", "At the charge -2, HSE06 didn't hold a further electron at the defect."], "host_values": {"lattice_constants_Å": {"HSE06": [2.495], "r²SCAN+rVV10": [2.499], "rev-vdW-DF2": [2.509]}, "bonds_in_HSE06_Å": {"B–N": [1.44]}, "band_gap_eV": {"HSE06": 5.67, "screened hybrid": 7.72, "r²SCAN+rVV10": 5.21, "rev-vdW-DF2": 4.36, "r²SCAN+rVV10 with spin–orbit coupling": 5.21, "G₀W₀ from r²SCAN, on HSE06's structure": 7.34}, "valence_band_from_the_vacuum_eV": {"HSE06": -6.57, "screened hybrid": -7.85, "r²SCAN+rVV10": -6.04, "rev-vdW-DF2": -5.97, "r²SCAN+rVV10 with spin–orbit coupling": -6.04}, "static_screening_length_in_r²SCAN+rVV10_Å": 8.6, "formation_energy_eV_per_formula_unit": {"HSE06": -2.67, "r²SCAN+rVV10": -2.69, "rev-vdW-DF2": -2.55}}, "formation_energy_when_neutral_eV": {"caution": "Some of these results are doubtful; see the notes after them.", "from fcc Pd and α-B": {"HSE06": 8.32, "r²SCAN+rVV10": 8.55, "rev-vdW-DF2": 8.22, "r²SCAN+rVV10 in the large cell": 8.54}, "on the two limits": "They are lower bounds, since a guest's own compounds with the host's elements may form first, which can raise them by several eV.", "B-rich, with Pd from fcc Pd": {"HSE06": 8.32, "r²SCAN+rVV10": 8.55, "rev-vdW-DF2": 8.22}, "N-rich, with Pd from fcc Pd": {"HSE06": 5.65, "r²SCAN+rVV10": 5.86, "rev-vdW-DF2": 5.67}, "notes_on_the_results": {"caution": ["The defect bends or strains the whole cell, so its energies depend on the cell's size, and a substrate would change them."]}}, "charge_with_the_Fermi_level_at_mid_gap": {"HSE06": "0", "screened hybrid": "0", "r²SCAN+rVV10": "0", "rev-vdW-DF2": "0"}, "charges_stable_within_the_gap": {"HSE06": [1, 0, -1], "screened hybrid": [1, 0, -1]}, "charge_transition_levels": [{"transition": "(+1/0)", "from_the_vacuum_eV": {"HSE06": -6.16, "screened hybrid": -6.32, "r²SCAN+rVV10": -5.95, "rev-vdW-DF2": -6.02, "r²SCAN+rVV10 with spin–orbit coupling": -5.95, "r²SCAN+rVV10 in the large cell": -5.96}, "above_the_valence_band_eV": {"HSE06": 0.41, "screened hybrid": 1.53, "r²SCAN+rVV10": 0.09, "rev-vdW-DF2": -0.05, "r²SCAN+rVV10 with spin–orbit coupling": 0.09, "r²SCAN+rVV10 in the large cell": 0.09}, "below_the_conduction_band_eV": {"HSE06": 5.26, "screened hybrid": 6.19, "r²SCAN+rVV10": 5.12, "rev-vdW-DF2": 4.41, "r²SCAN+rVV10 with spin–orbit coupling": 5.11, "r²SCAN+rVV10 in the large cell": 5.12}}, {"transition": "(0/-1)", "from_the_vacuum_eV": {"HSE06": -3.34, "screened hybrid": -3.48, "r²SCAN+rVV10": -3.21, "rev-vdW-DF2": -3.28, "r²SCAN+rVV10 with spin–orbit coupling": -3.2, "r²SCAN+rVV10 in the large cell": -3.21}, "above_the_valence_band_eV": {"HSE06": 3.23, "screened hybrid": 4.37, "r²SCAN+rVV10": 2.83, "rev-vdW-DF2": 2.69, "r²SCAN+rVV10 with spin–orbit coupling": 2.84, "r²SCAN+rVV10 in the large cell": 2.83}, "below_the_conduction_band_eV": {"HSE06": 2.44, "screened hybrid": 3.35, "r²SCAN+rVV10": 2.37, "rev-vdW-DF2": 1.67, "r²SCAN+rVV10 with spin–orbit coupling": 2.37, "r²SCAN+rVV10 in the large cell": 2.37}}], "agreement_of_the_methods": "HSE06, r²SCAN+rVV10 and rev-vdW-DF2 agree on the sign of the formation energy from the elements, and span 0.33 eV, or 4% of the largest. HSE06, screened hybrid, r²SCAN+rVV10 and rev-vdW-DF2 agree on its charge at mid-gap. From the vacuum, the 4 functionals' (+1/0) levels span 0.37 eV, or 7% of HSE06's gap. From the vacuum, the 4 functionals' (0/-1) levels span 0.27 eV, or 5% of HSE06's gap.", "states": [{"charge": 1, "method": "HSE06", "net_spin_μB": 0, "structure": "One Pd lies 1.15 Å along the normal from a site of B, with 3 N at 1.88 Å. The sheet bends by 0.8 Å across the cell.", "Bader_charges_e": ["Pd +0.99"], "one_electron_levels_in_the_gap_eV": {"HSE06": ["1.16 (×2): empty, 49% on N, 43% on Pd, 8% on B", "3.77: empty, 67% on Pd, 22% on N, 11% on B", "5.51: empty, 76% on B, 24% on N", "5.66 (×2): empty, 69% on B, 29% on N"], "r²SCAN+rVV10 with spin–orbit coupling": ["0.29 (×2): empty", "0.36 (×2): empty", "3.18 (×2): empty", "4.77 (×2): empty", "4.94 (×4): empty", "5.13 (×2): empty", "5.20 (×4): empty"]}, "charge_correction_eV": 0.94, "nearest_atoms": ["Pd 0.00 0.00 1.91", "N 0.00 1.65 0.99", "N 1.43 -0.82 0.99", "N -1.42 -0.82 0.99", "B -1.29 2.21 0.65", "B 1.29 2.21 0.65", "B 1.27 -2.22 0.65", "B 2.56 0.01 0.66", "B -2.56 0.01 0.66", "B -1.27 -2.22 0.66", "N -2.51 1.45 0.61", "N 0.00 -2.90 0.61", "N 2.51 1.45 0.62"]}, {"charge": 0, "method": "HSE06", "net_spin_μB": 1, "structure": "One Pd lies 1.25 Å along the normal and 0.05 Å sideways from a site of B, with 3 N at 1.88, 1.96 and 1.98 Å. The sheet bends by 0.9 Å across the cell.", "largest_moments_μB": ["Pd 0.49", "N 0.23", "N 0.19"], "Bader_charges_e": ["Pd +0.85"], "one_electron_levels_in_the_gap_eV": {"HSE06": ["1.00: up, filled, 51% on N, 40% on Pd, 8% on B", "2.70: up, empty, 49% on Pd, 43% on N, 7% on B", "4.62: up, empty, 67% on Pd, 21% on N, 12% on B", "0.09: down, filled, 84% on N, 11% on B, 5% on Pd", "0.13: down, filled, 76% on N, 13% on Pd, 11% on B", "2.98: down, empty, 49% on Pd, 43% on N, 8% on B", "3.38: down, empty, 49% on Pd, 43% on N, 9% on B", "4.82: down, empty, 65% on Pd, 22% on N, 13% on B"], "r²SCAN+rVV10 with spin–orbit coupling": ["0.03: filled", "0.11 (×2): filled", "0.22: filled", "1.23: filled", "1.72: empty", "2.04: empty", "2.47: empty", "3.95: empty", "4.22: empty"]}, "nearest_atoms": ["Pd 0.03 -0.01 2.04", "N 1.38 -0.80 0.99", "N 0.01 1.68 1.04", "N -1.47 -0.86 1.07", "B 1.23 -2.19 0.67", "B -1.27 2.21 0.70", "B 2.51 0.02 0.67", "B -2.56 -0.02 0.71", "B 1.25 2.24 0.67", "B -1.33 -2.21 0.68", "N -2.51 1.44 0.66", "N -0.04 -2.89 0.63", "N 2.49 1.47 0.61"]}, {"charge": -1, "method": "HSE06", "net_spin_μB": 2, "structure": "One Pd lies 1.39 Å along the normal from a site of B, with 3 N at 2.02 Å. The sheet bends by 1.1 Å across the cell.", "largest_moments_μB": ["Pd 1.22", "N 0.20", "N 0.20", "N 0.20"], "Bader_charges_e": ["Pd +0.68"], "one_electron_levels_in_the_gap_eV": {"HSE06": ["0.87 (×2): up, filled, 61% on N, 24% on Pd, 15% on B", "1.22: up, filled, 57% on N, 33% on Pd, 10% on B", "2.41 (×2): up, filled, 48% on N, 44% on Pd, 8% on B", "5.28: up, empty, 57% on Pd, 25% on N, 18% on B", "0.12 (×2): down, filled, 76% on N, 13% on Pd, 11% on B", "1.21 (×2): down, filled, 55% on N, 30% on Pd, 15% on B", "1.55: down, filled, 52% on N, 37% on Pd, 11% on B", "5.18 (×2): down, empty, 58% on Pd, 34% on N, 8% on B", "5.64: down, empty, 50% on Pd, 28% on N, 22% on B"], "r²SCAN+rVV10 with spin–orbit coupling": ["0.01 (×2): filled", "0.14 (×2): filled", "0.28 (×2): filled", "1.01: filled", "1.14: filled", "1.32: filled", "1.40: filled", "1.51: filled", "1.73: filled", "2.59: filled", "2.64: filled", "4.18: empty", "4.23: empty", "4.61: empty"]}, "charge_correction_eV": 0.89, "nearest_atoms": ["Pd 0.00 0.00 2.36", "N 0.00 1.68 1.25", "N 1.46 -0.84 1.25", "N -1.46 -0.84 1.25", "B 1.29 -2.18 0.86", "B 2.54 -0.03 0.86", "B -1.29 -2.18 0.86", "B -1.24 2.21 0.87", "B 1.24 2.21 0.87", "B -2.54 -0.03 0.87"]}], "run_times": ["r²SCAN+rVV10 single point in our DFT code (50 atoms): 9 s on 4 vCPUs (AMD EPYC).", "r²SCAN+rVV10 rough relaxations of the search, up to eight in turn, in our DFT code, 17 runs (50 atoms): 43 to 3,995 s each on 4 vCPUs (AMD EPYC 9755).", "relaxations with a learned potential, and not DFT (50 atoms): 10 s on one shared H100.", "r²SCAN+rVV10 single point in our DFT code, 5 runs (162 atoms): 28 to 137 s each on 16 vCPUs (AMD EPYC, AMD EPYC 9755).", "r²SCAN+rVV10 relaxation in our DFT code, 10 runs (162 atoms): 81 to 2,408 s each on 16 vCPUs (AMD EPYC 9755, Intel Xeon 6975P-C).", "HSE06 single point in our DFT code (162 atoms): 16 s on one H200.", "HSE06 relaxation in our DFT code, 4 runs (162 atoms): 13 to 68 s each on one H100.", "HSE06 search for a lower electronic state in our DFT code, 3 runs (162 atoms): 36 to 40 s each on one H100.", "r²SCAN+rVV10 search for a lower electronic state in our DFT code, 3 runs (162 atoms): 242 to 414 s each on 16 vCPUs (AMD EPYC 9755, Intel Xeon Platinum 8488C).", "screened hybrid single point in our DFT code (162 atoms): 33 s on one H200.", "screened hybrid single point with a search for a lower electronic state in our DFT code, 3 runs (162 atoms): 43 to 141 s each on one H100.", "rev-vdW-DF2 single point in our DFT code (162 atoms): 27 s on 16 vCPUs (AMD EPYC).", "rev-vdW-DF2 relaxation with a search for a lower electronic state in our DFT code, 3 runs (162 atoms): 166 to 318 s each on 16 vCPUs (AMD EPYC 9755, Intel Xeon 6975P-C).", "r²SCAN+rVV10 spin–orbit single point in our DFT code (162 atoms): 14 s on one H200.", "r²SCAN+rVV10 spin–orbit single point with a search for a lower electronic state in our DFT code, 3 runs (162 atoms): 17 to 29 s each on one H100.", "r²SCAN+rVV10 single point in our DFT code (288 atoms): 11 s on one H200.", "r²SCAN+rVV10 relaxation in our DFT code, 3 runs (288 atoms): 22 to 31 s each on one H100."]}